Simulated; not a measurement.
{"formula": "SrCrTeO6", "space_group": "P-31c", "property": "effective masses", "method": {"name": "r²SCAN without spin–orbit coupling or phonons, as the bare bands' conductivity masses, averaged over each edge's carriers at 300 K", "program": "The DFT code and BoltzTraP2 26.3.1", "known_error": "We have no test on magnets or on bands as narrow as its electrons' and holes', whose masses depend strongly on the functional, and whose real carriers often hop as small polarons."}, "notes": ["A carrier's mass is the harmonic mean over directions.", "The distance to the next band is the least at one k-point, among the states within 0.1 eV of the edge.", "The masses are averaged over magnetic domains.", "The moments are held in their order, which a real crystal may have lost at 300 K. Another order, even of nearly the same energy, can halve or double a heavy mass.", "Values are capped at 50 mₑ. A heavier mass is only rough, and the interpolation's noise can make it far too light.", "The remaining notes are on the crystal's structure and ground state.", "r²SCAN can choose the wrong magnetic order, or give one to a crystal that really has none."], "caution": "Some of these results are doubtful; see the notes after them.", "structure": {"cell": {"a": 5.118, "c": 10.789}, "sites": [["Sr", "2b", 0, 0, 0], ["Cr", "2c", "1/3", "2/3", 0.25], ["Te", "2d", "2/3", "1/3", 0.25], ["O", "12i", -0.0021, 0.3826, 0.6499]], "relaxed_in": "r²SCAN", "starting_structure": "a calculated one from the Alexandria database"}, "values": {"electron_mass_mₑ": 45, "electron_masses_by_direction_mₑ": {"in the ab plane": 32, "along c": "over 50"}, "electron_density_of_states_mass_mₑ": 19, "effective_density_of_conduction_states_at_300_K_per_cm3": 2.1e+21, "distance_to_the_next_conduction_band_of_its_spin_eV": 0.0, "hole_mass_mₑ": 12, "hole_masses_by_direction_mₑ": {"in the ab plane": 8.2, "along c": "over 50"}, "hole_density_of_states_mass_mₑ": 9.6, "effective_density_of_valence_states_at_300_K_per_cm3": 7.5e+20, "distance_to_the_next_valence_band_of_its_spin_eV": 0.0}, "ground_state": {"method": "r²SCAN", "program": "dft", "energy_above_hull_meV_per_atom": 13, "magnetic_order": "antiferromagnetic"}, "notes_on_the_results": {"notes": ["Electrons: 32.0 mₑ in the ab plane and 220 along c, with a harmonic mean of 44.8. Their density-of-states mass, with all bands and valleys, is 19.0 mₑ. At the edge's own wavevector, the next band of its spin lies 0.05 eV higher. Among the states within 0.1 eV of the edge, that vertical distance falls to zero.", "Holes: 8.18 mₑ in the ab plane and 100 along c, with a harmonic mean of 11.8. Their density-of-states mass, with all bands and valleys, is 9.62 mₑ. At the edge's own wavevector, the next band of its spin lies 0.03 eV lower. Among the states within 0.1 eV of the edge, that vertical distance falls to zero.", "The gap of these bands, 0.92 eV, is well under HSE06's, 2.90, but HSE06 can overstate the gaps of such compounds, so either may be the nearer.", "The magnetic cell is twice as large as the crystal's primitive cell. That folds the bands, so the next band can be the same one, brought from another wavevector.", "The remaining notes are on the crystal's structure and ground state.", "In its magnetic order, a distortion strains the crystal by up to 1.8% and shifts atoms by up to 0.07 Å, which is averaged out in the structure that is given.", "Without a U, the gap in r²SCAN of a compound with moments on an open d shell can be several times too narrow."]}, "run_times": {"this_property": ["r²SCAN single point with band energies, 4 runs (36 atoms, 90 k-points, spin-polarised): from 86 s (bands at 62 k-points) to 2.8 min (bands at 320 k-points) on 16 vCPUs (AMD EPYC), summing to 9.0 min.", "BoltzTraP2, band interpolation and Boltzmann transport (36 atoms, 12 bands, 181 irreducible k-points): 4 s on 4 vCPUs (AMD EPYC).", "Together these used 2.4 vCPU-hours."]}}